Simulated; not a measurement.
{"formula": "La6AgSi2", "space_group": "Immm", "property": "electric field gradients and quadrupole couplings", "method": {"name": "r²SCAN", "program": "dft", "known_error": "In our tests on 74 crystals, none a known magnet or with a U, 83 quadrupole couplings lay typically 10% from the measured ones, but small ones can be far off, and in four salts with nearly degenerate d orbitals Fe's Mössbauer splittings were mostly 1.6 to 3 times too large."}, "notes": ["The gradients are for atoms at rest. Vzz is the tensor's principal value of largest size. A coupling is the size of eQVzz/h, for the isotope's tabulated quadrupole moment Q (Stone, IAEA, INDC(NDS)-0833, 2021). A site's number counts its element's sites in the structure's order.", "The gradients are those of the magnetic state, whose order, uneven filling of the orbitals or slight distortion can give a site a gradient or an asymmetry that the structure's symmetry forbids. Where it makes a site's atoms differ, the largest is given. An NQR line leaves out the hyperfine field of that order, which would split it."], "caution": "The crystal's structure or ground state is in some doubt; see the notes after the results.", "structure": {"cell": {"a": 10.186, "b": 10.445, "c": 10.495}, "sites": [["La", "8l", 0, 0.195, 0.2554], ["La", "8m", 0.3028, 0, 0.333], ["La", "8n", 0.2656, 0.1682, 0], ["Ag", "2a", 0, 0, 0], ["Ag", "2c", 0.5, 0.5, 0], ["Si", "4g", 0, 0.3411, 0], ["Si", "4j", 0.5, 0, 0.1137]], "relaxed_in": "r²SCAN", "starting_structure": "a calculated one from the Alexandria database"}, "values": {"sites": {"La1": {"Vzz_1e21_V_per_m2": 14.8, "asymmetry": 0.66, "Vzz_axis": "along a", "isotope": "139La", "quadrupole_coupling_size_MHz": 73.6, "highest_NQR_line_MHz": 15.0}, "La2": {"Vzz_1e21_V_per_m2": -6.1, "asymmetry": 0.12, "Vzz_axis": "at 39° to its shortest bond (to Si)", "isotope": "139La", "quadrupole_coupling_size_MHz": 30.4, "highest_NQR_line_MHz": 6.5}, "La3": {"Vzz_1e21_V_per_m2": -15.6, "asymmetry": 0.15, "Vzz_axis": "towards a neighbouring Si", "isotope": "139La", "quadrupole_coupling_size_MHz": 77.8, "highest_NQR_line_MHz": 16.6}, "Ag1": {"Vzz_1e21_V_per_m2": -3.54, "asymmetry": 0.27}, "Ag2": {"Vzz_1e21_V_per_m2": 8.57, "asymmetry": 0.41}, "Si1": {"Vzz_1e21_V_per_m2": 2.81, "asymmetry": 0.25}, "Si2": {"Vzz_1e21_V_per_m2": -1.86, "asymmetry": 0.28}}}, "ground_state": {"method": "r²SCAN", "program": "dft", "energy_above_hull_meV_per_atom": 31, "magnetic_order": "ferromagnetic", "kind_of_order_is_decided_in_this_method": false}, "notes_on_the_results": {"notes": ["At Ag1, Ag2, Si1 and Si2, a coarser mesh of k-points may change the gradient by up to a quarter, or by 0.04 × 10²¹ V/m² where it is small.", "The remaining notes are on the crystal's structure and ground state.", "The magnetic order is undecided, since a rougher run with opposed spins, which are slight within the atomic spheres, ended near or below parallel spins and wasn't followed up. DFT often gives a metal weak moments that the real one lacks, so this one's may not be real."]}, "run_times": {"this_property": ["r²SCAN single point with electric field gradients, 2 runs (18 atoms, spin-polarised): 3.0 min (192 k-points) and 4.6 min (7×7×7 k-mesh) on 16 vCPUs (AMD EPYC)."]}}